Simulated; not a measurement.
{"formula": "La2Ni3Zn5", "space_group": "P-4m2", "property": "Bader charges", "method": {"name": "r²SCAN, with Bader's analysis of the density", "program": "our DFT code", "known_error": "In our tests on over 100 crystals, our DFT code's and VASP's mean charges of an element differed by 0.01 e in the median, and by about 0.3 e at most, in perchlorates, where our DFT code's match a calculation with all the electrons."}, "notes": ["Sites are numbered by element in the order of the structure's list, and are given only where an element's atoms differ by 0.05 e or more.", "A Bader charge is not an oxidation state: in a salt it's usually smaller, and in an alloy it also counts how the atoms share the space.", "Our own script averages the atoms' charges, and gives any maximum of the density on a bond between two like atoms of a non-metal or metalloid to those atoms.", "Electrons between the atoms, as in an electride, count as an atom's unless the density has a maximum there."], "values": {"mean_charges_e": {"La": 1.44, "Ni": -0.57, "Zn": -0.23}, "charges_of_unlike_sites_e": {"Ni1": -0.38, "Ni2": -0.67, "Zn1": -0.04, "Zn2": -0.17, "Zn3": -0.17, "Zn4": -0.39}, "mean_basin_volumes_Å3": {"La": 21.6, "Ni": 15.8, "Zn": 17.1}}, "structure": {"cell": {"a": 3.993, "c": 11.036}, "sites": [["La", "2g", 0, 0.5, 0.2245], ["Ni", "1a", 0, 0, 0], ["Ni", "2g", 0, 0.5, 0.8713], ["Zn", "1b", 0.5, 0.5, 0], ["Zn", "1c", 0.5, 0.5, 0.5], ["Zn", "1d", 0, 0, 0.5], ["Zn", "2g", 0, 0.5, 0.6467]], "relaxed_in": "r²SCAN", "starting_structure": "a calculated one from the Alexandria database"}, "ground_state": {"method": "r²SCAN", "program": "our DFT code", "energy_above_hull_meV_per_atom": 99, "magnetic_order": "none"}, "run_times": {"this_property": ["Our DFT code, r²SCAN single point with Bader charges (10 atoms, 486 k-points): 52 s on 4 vCPUs (AMD EPYC)."]}}